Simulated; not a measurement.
{"formula": "Cu3CdCl8", "space_group": "C2/m", "property": "relaxed structure and formation energy", "method": {"name": "r²SCAN+rVV10", "program": "dft", "known_error": "On layered crystals in our tests, it missed measured formation enthalpies by 0.08 eV per atom and volumes by 1.9% on average. Its competing phases and elements may have used any of our builds. Put on one zero, their energies agreed within 0.13 meV per atom in nine of ten, but about one magnetic run in fifty ended in another state."}, "notes": ["A learned potential took the relaxation's first steps, and DFT finished it. No distortion of lower symmetry was looked for, except any that an order of spins or orbitals brings, so the crystal may be unstable against one.", "The hull is built from a list of measured and predicted phases of these elements, in the same method. Most of those were relaxed by a learned potential and then loosely by DFT, which in a few left the potential's cell as it was.", "In our tests the cohesive energies of 22 transition metals missed by 0.4 eV per atom on average, and a compound carries its elements' errors in proportion.", "A label such as Cu1 counts that element's sites, in the structure's order.", "The formation energy is relative to fcc Cu, hcp Cd and Cl₂ molecules.", "Our list of phases has no other structure of this formula, so none was compared.", "Its gap is called direct or indirect in the zone of the magnetic cell, which is twice as large as the crystal's primitive cell and folds its bands.", "Without a U, the gap in r²SCAN+rVV10 of a compound with moments on an open d shell can be several times too narrow.", "r²SCAN+rVV10 can choose the wrong magnetic order, or give one to a crystal that really has none."], "values": {"formation_energy_eV_per_atom": -0.927, "energy_above_hull_meV_per_atom": 33, "cohesive_energy_eV_per_atom": 2.95, "band_gap_eV": 0.65, "gap_is_direct": false, "least_direct_gap_eV": 0.9, "density_g_per_cm3": 3.7, "volume_Å3_per_atom": 21.92, "magnetic_order": "antiferromagnetic", "kind_of_order_is_decided_in_this_method": true, "net_moment_μB_per_formula_unit": 0.0, "dimensions_of_bonding": 2, "is_polar": false, "nearest_neighbours_Å": {"Cu–Cl": 2.29, "Cd–Cl": 2.52}, "neighbours": {"Cu1": "6 Cl (4 at 2.29 and 2 at 2.94 Å)", "Cu2": "6 Cl (2 at 2.31, 2 at 2.34 and 2 at 2.81 Å) [CuCl₆ octahedron, uneven bonds, angles 84 to 96°]", "Cd": "6 Cl (4 at 2.52 and 2 at 2.78 Å) [CdCl₆ octahedron, uneven bonds, angles 83 to 97°]", "Cl1": "3 Cu (2 at 2.31 and 1 at 2.94 Å, the nearest two 97° apart)", "Cl2": "2 Cu at 2.34 Å (95° apart) and 1 Cd at 2.78 Å", "Cl3": "2 Cu at 2.29 and 2.81 Å and 1 Cd at 2.52 Å"}, "shortest_distances_of_other_pairs_Å": {"Cu–Cu": 3.44, "Cu–Cd": 3.44}, "lowest_mixture_of_other_formulas": [{"formula": "CuCl2", "space_group": "C2/m", "share_of_atoms": 0.75, "formation_energy_eV_per_atom": -0.804, "structure_is_from": "the Materials Project"}, {"formula": "CdCl2", "space_group": "R-3m", "share_of_atoms": 0.25, "formation_energy_eV_per_atom": -1.429, "structure_is_from": "the Materials Project"}], "energy_above_that_mixture_meV_per_atom": 33}, "structure": {"cell": {"a": 12.797, "b": 6.884, "c": 6.876, "beta": 119.71}, "sites": [["Cu", "2a", 0, 0, 0], ["Cu", "4f", 0.25, 0.25, 0.5], ["Cd", "2b", 0, 0.5, 0], ["Cl", "4i", 0.2626, 0, 0.2892], ["Cl", "4i", 0.251, 0, 0.7306], ["Cl", "8j", -0.0023, 0.226, 0.2418]], "relaxed_in": "r²SCAN+rVV10", "before_relaxation": {"source": "a calculated one from the Alexandria database", "space_group": "C2/m", "cell": {"a": 14.209, "b": 6.934, "c": 7.282, "beta": 120.26}, "sites": [["Cu", "2a", 0, 0, 0], ["Cu", "4f", 0.25, 0.25, 0.5], ["Cd", "2b", 0, 0.5, 0], ["Cl", "4i", 0.2569, 0, 0.298], ["Cl", "4i", 0.2607, 0, 0.7266], ["Cl", "8j", 0.0001, 0.2242, 0.2304]]}}, "notes_on_the_results": {"notes": ["Through its 6 Cl, each Cu shares edges with 4 Cu and 2 Cd. Through its 6 Cl, Cd shares edges with 6 Cu.", "The strongest bonds, judged by their lengths, form layers, and the shortest contact between those is Cl–Cl at 3.52 Å."]}, "run_times": {"relaxation_and_ground_state": ["The learned potential PET-MAD, first guess at the structure, which DFT may not use (12 atoms): 12 s on 4 vCPUs (Intel Xeon).", "r²SCAN+rVV10 single point, 5 runs (12 atoms): from 12 s (48 k-points, light settings) to 26 s (48 k-points, spin-polarised, light settings) on 4 vCPUs (Intel Xeon), summing to 92 s.", "r²SCAN+rVV10 single point, 15 runs (spin-polarised): from 7 s to 28 s (both of those: 12 atoms, 72 k-points, light settings) on 16 vCPUs (Intel Xeon), summing to 3.9 min.", "r²SCAN+rVV10 relaxation, 4 runs (spin-polarised): from 19 s (12 atoms, 144 k-points, 2 steps) to 48 s (24 atoms, 81 k-points, 4 steps) on 16 vCPUs (Intel Xeon), summing to 1.9 min.", "r²SCAN+rVV10 single point with band energies, 2 runs (24 atoms, 81 k-points, spin-polarised): 51 s (bands at 57 k-points) and 68 s (bands at 98 k-points) on 16 vCPUs (Intel Xeon).", "Together these used 2.2 vCPU-hours."]}}